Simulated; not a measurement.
{"material": "amorphous SiO₂/largely crystalline HfO₂ with an oxide layer of 75% Pa and 25% Ga", "family": "dipole layers between amorphous silica and largely crystalline hafnia", "design": {"dopant": "Pa", "codopant": "Ga", "share": 25}, "added_cations_1e14_per_cm2": {"Ga": 1.81, "Pa": 5.44}, "method": "Learned potentials made this structure. NEP89 quenched the two films, and PET-MAD relaxed them, and then, with every mass set to 25 u, melted the middle of the stack at 5000 K, held it at 3200 K for 4.5 ps, cooled it to 1400 K in 9 ps and then to 100 K, and relaxed it. r²SCAN at 500 eV (PAW, Γ point, dipole correction) then relaxed it for up to 12 steps, towards 0.12 eV/Å. Atoms tagged 0 stayed where the potentials put them, and those tagged 2 moved as one body. The undoped stacks' and crystalline oxides' values were calculated beforehand in the DFT code, with the same PAW files. A threshold shift is the vacuum step of a blank, which is the same stack with a layer of HfO₂, less this stack's.", "check_against_measurements": "This method missed its check: for six elements, differences between mean shifts were 0.32 V off, where 0.25 was allowed and predicting no change gives 0.44. That supports a large change's direction, and not its size. The other quantities are unchecked. No measured shift was compared for Ga. No measured shift was compared for Pa.", "limits": "There is no silicon channel, gate metal or fixed charge, and the layer was put at the interface by hand. The potentials have no explicit long-range electrostatics. PET-MAD's energies favour large dipoles more than r²SCAN's do, so it probably exaggerates differences between layers. The slab's free faces can set its gap. The melt's height is fixed by an assumed volume for each oxide, which the added thickness mostly repeats.", "note": "This is one small glass. Its step scatters from glass to glass by 0.6 to 1.2 V, depending on the layer, so only the mean of many is a prediction. A state's shares are as the DFT code divides it among the atoms, and another division would give other shares.", "zero_of_the_shifts": "The blank only adds HfO₂ to HfO₂, which should shift nothing, yet its vacuum step lies 0.26 ± 0.05 V from that of the stack with no layer, for an unknown cause. So the zero of these shifts is unsure by about that much, and those from the blank were mostly more negative than the measured ones. This layer's mean shift is negative from the blank and positive from the stack with no layer, so the calculation doesn't show which way it moves a threshold.", "threshold_shift_of_all_cells_V": {"mean": -0.136, "standard_error": 0.065, "cells": 128, "mean_from_the_stack_with_no_layer": 0.129}, "r2SCAN": {"vacuum_step_hafnia_less_silica_eV": -2.582, "slab_gap_eV": 1.139, "highest_filled_state_shares": {"O": 0.96, "Si": 0.04, "Hf": 0.0, "Pa": 0.0, "Ga": 0.0}, "lowest_empty_state_shares": {"O": 0.09, "Si": 0.0, "Hf": 0.0, "Pa": 0.9, "Ga": 0.0}, "threshold_shift_V": 1.614, "largest_force_left_eV_per_angstrom": 0.056, "dopants": {"Ga": {"effective_coordination_number": 3.82, "oxygen_bond_angstrom": 1.852, "share_of_its_oxygens_on_Si": 0.5, "share_of_its_oxygens_on_Hf": 0.5}, "Pa": {"effective_coordination_number": 5.41, "oxygen_bond_angstrom": 2.208, "share_of_its_oxygens_on_Si": 0.23, "share_of_its_oxygens_on_Hf": 0.54}}, "Si_O_Si_bridges": 44, "oxygens_on_one_Si": 9, "O_O_bonds": 0}, "structure_from_the_learned_potentials": {"cell_angstrom": [10.5, 10.5, 29.0], "elements": "O O O Si O O Si O O Si Si Si O O Si Si O Si O Si O Si Si Si O O Si O Si O O O Si Si O O Si O O Si O O Si O O O O O O O O O O Si O Si Si O O Si O O O O O O O O Si O O O O Hf Hf O O O O O O O O Hf Hf O O Hf O O O Hf O O O O Hf Hf O O O O Hf O Hf O O O Hf O Hf Hf O O O O O Hf Hf Hf O O O Hf Hf O O Hf O Hf O O O Hf O Hf O O O O Hf O Hf O Pa Pa O O O O O O Pa O O O Ga O Pa Pa O Ga O O O O O O Pa O", "tags": "01101111001111000100001000001101110101111011110100001100111001111000101021211221222121121211111111222211122221221211122112212211122222112112221111111111111111111111111111", "positions_angstrom": [[9.99, 1.163, 5.225], [7.268, 1.218, 10.893], [2.188, 1.94, 14.125], [6.334, 0.602, 7.015], [10.242, 8.031, 9.159], [9.541, 3.831, 12.145], [8.574, 3.19, 13.282], [8.486, 7.135, 14.483], [8.33, 4.993, 7.718], [7.31, 4.896, 8.982], [10.472, 1.478, 9.047], [4.841, 8.815, 9.797], [8.478, 9.251, 10.586], [0.208, 2.604, 10.196], [10.016, 8.405, 7.606], [2.273, 7.023, 6.835], [2.165, 5.665, 5.937], [8.455, 7.884, 12.966], [5.89, 4.426, 8.301], [10.462, 2.546, 6.014], [2.137, 4.033, 8.007], [7.879, 7.685, 5.792], [4.476, 4.269, 11.413], [8.198, 4.75, 6.101], [9.816, 9.944, 7.105], [5.176, 10.099, 6.463], [4.969, 8.501, 6.685], [7.59, 0.715, 5.997], [6.783, 2.702, 11.029], [7.073, 7.363, 12.306], [8.616, 7.689, 7.229], [5.176, 2.908, 10.862], [0.351, 3.878, 11.123], [9.932, 8.56, 10.659], [2.608, 6.528, 8.36], [7.631, 3.7, 10.04], [9.007, 10.452, 5.78], [4.073, 4.068, 13.008], [3.395, 4.803, 10.329], [7.585, 10.464, 9.899], [2.49, 0.672, 11.688], [3.49, 7.952, 6.241], [6.249, 6.688, 11.096], [9.693, 7.534, 11.943], [9.127, 0.716, 9.357], [4.933, 2.316, 15.098], [8.546, 9.016, 5.028], [10.046, 3.281, 16.1], [6.987, 0.029, 8.38], [0.841, 7.789, 6.884], [8.214, 6.169, 5.258], [1.482, 3.083, 5.654], [6.055, 9.679, 10.35], [2.252, 0.518, 13.273], [6.249, 7.796, 5.947], [5.566, 3.624, 6.902], [2.24, 5.149, 9.214], [7.183, 6.296, 9.797], [1.355, 0.577, 9.183], [2.477, 4.132, 6.422], [10.492, 2.224, 7.597], [7.095, 3.01, 12.625], [3.335, 9.459, 9.916], [4.895, 7.461, 10.71], [5.713, 5.28, 11.664], [5.664, 2.043, 7.215], [4.088, 3.887, 6.274], [4.992, 8.235, 8.274], [2.015, 10.25, 10.412], [6.736, 4.058, 5.854], [0.832, 5.099, 10.102], [9.41, 3.754, 5.671], [3.665, 0.617, 21.958], [9.119, 0.74, 19.841], [2.253, 5.874, 22.443], [6.355, 8.893, 16.337], [2.654, 9.335, 20.394], [8.874, 2.375, 23.922], [8.876, 9.371, 23.924], [2.502, 5.938, 20.328], [1.138, 0.624, 22.158], [6.389, 4.125, 22.158], [0.816, 9.375, 23.97], [6.519, 5.771, 18.591], [10.169, 0.623, 23.55], [10.237, 6.01, 20.117], [1.559, 3.821, 12.206], [2.254, 9.374, 22.443], [4.698, 6.891, 17.706], [8.874, 5.875, 23.925], [5.012, 9.243, 19.518], [9.2, 4.172, 19.93], [7.72, 2.28, 20.267], [7.403, 7.672, 18.505], [7.754, 5.904, 20.301], [7.8, 9.491, 20.251], [3.754, 7.603, 19.82], [6.478, 2.423, 18.51], [8.917, 7.618, 21.965], [3.624, 9.372, 23.916], [8.917, 0.619, 21.967], [0.815, 2.375, 23.971], [8.97, 1.656, 16.368], [2.291, 7.66, 18.357], [1.182, 5.901, 18.673], [6.39, 0.626, 22.157], [3.664, 4.121, 21.96], [1.136, 4.124, 22.155], [4.917, 7.624, 23.545], [10.125, 7.463, 17.967], [7.505, 9.375, 22.45], [2.252, 2.375, 22.442], [5.041, 5.878, 20.032], [6.063, 2.374, 23.971], [2.507, 4.258, 18.482], [10.264, 9.474, 19.581], [10.316, 2.41, 20.16], [4.917, 0.623, 23.543], [10.169, 4.123, 23.549], [1.298, 2.532, 18.583], [2.52, 2.33, 20.242], [1.139, 7.623, 22.157], [6.39, 7.625, 22.159], [3.957, 4.11, 19.828], [4.917, 4.124, 23.544], [6.064, 5.873, 23.972], [5.003, 2.297, 19.946], [6.533, 9.506, 18.22], [5.072, 0.731, 17.88], [7.504, 2.375, 22.449], [3.622, 2.372, 23.913], [3.624, 5.875, 23.914], [0.817, 5.873, 23.969], [10.169, 7.623, 23.549], [10.249, 1.196, 17.989], [8.987, 7.682, 19.798], [3.666, 7.62, 21.958], [2.293, 0.481, 18.394], [2.663, 6.451, 14.291], [8.914, 4.122, 21.967], [7.504, 5.875, 22.451], [6.064, 9.376, 23.971], [3.786, 0.513, 19.787], [8.421, 9.444, 13.353], [9.635, 5.331, 15.86], [5.809, 4.127, 15.143], [5.3, 4.083, 18.095], [1.292, 5.923, 16.565], [2.315, 9.301, 16.281], [9.72, 10.319, 15.906], [3.524, 10.376, 14.126], [3.756, 4.597, 15.751], [3.512, 0.876, 15.995], [7.13, 2.553, 16.478], [5.488, 6.307, 14.954], [0.915, 10.222, 13.613], [9.71, 10.454, 14.034], [9.054, 1.81, 14.093], [2.217, 4.164, 14.132], [0.824, 9.377, 17.699], [0.252, 5.153, 14.237], [6.943, 7.346, 15.572], [2.297, 2.295, 16.706], [7.778, 4.097, 18.535], [8.115, 4.255, 14.458], [0.008, 4.216, 18.357], [7.788, 0.665, 18.166], [7.424, 5.8, 16.603], [3.426, 6.837, 16.044], [0.812, 9.335, 11.019]]}, "structure_after_r2SCAN": {"cell_angstrom": [10.5, 10.5, 29.0], "elements": "O O O Si O O Si O O Si Si Si O O Si Si O Si O Si O Si Si Si O O Si O Si O O O Si Si O O Si O O Si O O Si O O O O O O O O O O Si O Si Si O O Si O O O O O O O O Si O O O O Hf Hf O O O O O O O O Hf Hf O O Hf O O O Hf O O O O Hf Hf O O O O Hf O Hf O O O Hf O Hf Hf O O O O O Hf Hf Hf O O O Hf Hf O O Hf O Hf O O O Hf O Hf O O O O Hf O Hf O Pa Pa O O O O O O Pa O O O Ga O Pa Pa O Ga O O O O O O Pa O", "tags": "01101111001111000100001000001101110101111011110100001100111001111000101021211221222121121211111111222211122221221211122112212211122222112112221111111111111111111111111111", "positions_angstrom": [[9.99, 1.163, 5.225], [7.197, 1.238, 10.915], [2.274, 2.14, 13.93], [6.334, 0.602, 7.015], [10.285, 8.036, 9.147], [9.503, 4.043, 11.958], [8.565, 3.448, 13.111], [8.588, 7.479, 14.384], [8.33, 4.993, 7.718], [7.31, 4.896, 8.982], [10.482, 1.516, 9.045], [4.867, 8.833, 9.78], [8.532, 9.292, 10.539], [0.308, 2.614, 10.224], [10.016, 8.405, 7.606], [2.273, 7.023, 6.835], [2.165, 5.665, 5.937], [8.514, 8.106, 12.813], [5.89, 4.426, 8.301], [10.462, 2.546, 6.014], [2.137, 4.033, 8.007], [7.879, 7.685, 5.792], [4.472, 4.386, 11.401], [8.198, 4.75, 6.101], [9.816, 9.944, 7.105], [5.176, 10.099, 6.463], [4.969, 8.501, 6.685], [7.59, 0.715, 5.997], [6.732, 2.73, 11.01], [7.144, 7.468, 12.242], [8.616, 7.689, 7.229], [5.133, 2.997, 10.892], [0.378, 3.957, 11.058], [10.01, 8.642, 10.603], [2.608, 6.528, 8.36], [7.607, 3.69, 10.026], [9.007, 10.452, 5.78], [4.002, 4.277, 12.984], [3.402, 4.879, 10.314], [7.587, 10.502, 9.896], [2.547, 0.828, 11.516], [3.49, 7.952, 6.241], [6.275, 6.752, 11.082], [9.786, 7.654, 11.911], [9.114, 0.818, 9.41], [4.93, 2.773, 14.981], [8.546, 9.016, 5.028], [10.127, 3.635, 15.757], [6.987, 0.029, 8.38], [0.841, 7.789, 6.884], [8.214, 6.169, 5.258], [1.482, 3.083, 5.654], [6.096, 9.656, 10.361], [2.314, 0.713, 13.094], [6.249, 7.796, 5.947], [5.566, 3.624, 6.902], [2.249, 5.166, 9.179], [7.182, 6.295, 9.801], [1.353, 0.593, 9.089], [2.477, 4.132, 6.422], [10.492, 2.224, 7.597], [7.062, 3.143, 12.586], [3.379, 9.509, 9.867], [4.896, 7.488, 10.719], [5.739, 5.364, 11.747], [5.664, 2.043, 7.215], [4.088, 3.887, 6.274], [4.992, 8.235, 8.274], [2.065, 10.319, 10.31], [6.736, 4.058, 5.854], [0.839, 5.155, 10.042], [9.41, 3.754, 5.671], [3.722, 1.178, 21.561], [9.194, 1.284, 19.472], [2.31, 6.435, 22.046], [6.43, 9.421, 16.012], [2.676, 9.921, 19.966], [8.93, 2.937, 23.526], [8.932, 9.932, 23.527], [2.551, 6.497, 19.946], [1.194, 1.186, 21.761], [6.446, 4.687, 21.761], [0.872, 9.936, 23.573], [6.524, 6.307, 18.229], [10.226, 1.185, 23.153], [10.294, 6.529, 19.78], [1.494, 3.959, 12.25], [2.31, 9.935, 22.047], [4.701, 7.446, 17.355], [8.931, 6.437, 23.528], [5.062, 9.773, 19.16], [9.249, 4.723, 19.537], [7.785, 2.824, 19.877], [7.456, 8.181, 18.114], [7.798, 6.446, 19.916], [7.829, 10.034, 19.848], [3.802, 8.146, 19.406], [6.53, 2.966, 18.151], [8.974, 8.18, 21.569], [3.68, 9.933, 23.519], [8.974, 1.181, 21.57], [0.872, 2.936, 23.574], [8.994, 2.039, 16.059], [2.3, 8.208, 17.996], [1.23, 6.454, 18.327], [6.446, 1.188, 21.761], [3.721, 4.682, 21.563], [1.193, 4.685, 21.758], [4.974, 8.185, 23.148], [10.174, 7.961, 17.638], [7.562, 9.936, 22.054], [2.308, 2.936, 22.046], [5.076, 6.432, 19.68], [6.12, 2.936, 23.574], [2.523, 4.798, 18.151], [10.289, 9.988, 19.236], [10.377, 2.984, 19.713], [4.973, 1.184, 23.147], [10.226, 4.685, 23.152], [1.37, 3.074, 18.133], [2.563, 2.856, 19.828], [1.195, 8.185, 21.76], [6.447, 8.187, 21.763], [4.005, 4.646, 19.461], [4.974, 4.685, 23.147], [6.12, 6.435, 23.575], [5.058, 2.825, 19.598], [6.601, 10.037, 17.894], [5.163, 1.245, 17.539], [7.56, 2.936, 22.053], [3.679, 2.934, 23.517], [3.681, 6.437, 23.518], [0.874, 6.434, 23.573], [10.226, 8.184, 23.152], [10.362, 1.635, 17.634], [9.033, 8.197, 19.418], [3.723, 8.181, 21.562], [2.436, 1.107, 17.898], [2.674, 6.699, 13.959], [8.971, 4.684, 21.57], [7.561, 6.436, 22.055], [6.12, 9.938, 23.574], [3.847, 1.066, 19.4], [8.433, 9.681, 13.164], [9.617, 5.688, 15.645], [5.837, 4.626, 14.765], [5.34, 4.607, 17.8], [1.39, 6.4, 16.217], [2.305, 9.792, 15.982], [9.733, 10.636, 15.701], [3.613, 10.642, 13.952], [3.913, 5.131, 15.516], [3.582, 1.344, 15.722], [7.211, 3.072, 16.136], [5.474, 6.876, 14.59], [0.951, 10.46, 13.446], [9.736, 10.692, 13.822], [9.092, 2.07, 13.894], [2.159, 4.403, 14.134], [0.849, 9.892, 17.373], [0.246, 5.516, 14.057], [6.938, 7.834, 15.287], [2.348, 2.984, 16.231], [7.83, 4.648, 18.156], [8.148, 4.626, 14.192], [0.007, 4.814, 17.896], [7.867, 1.198, 17.805], [7.297, 6.207, 16.232], [3.432, 7.339, 15.623], [0.884, 9.413, 10.966]]}, "run_times": ["melt and quench of 2 cells with the learned potential PET-MAD, 64 runs (170 atoms): 2,707 to 6,638 s each on 4 vCPUs (AMD EPYC, Intel Xeon).", "r²SCAN relaxation, 128 runs (170 atoms): 291 to 1,567 s each on 16 vCPUs (AMD EPYC, Intel Xeon).", "HSE06 single point, 4 runs (170 atoms): 476 to 1,054 s each on 16 vCPUs (AMD EPYC, Intel Xeon)."]}